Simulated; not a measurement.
{"formula": "AgAl2", "space_group": "P4/nmm", "property": "Bader charges", "method": {"name": "r²SCAN, with Bader's analysis of the density", "program": "our DFT code", "known_error": "In our tests on over 100 crystals, our DFT code's and VASP's mean charges of an element differed by 0.01 e in the median, and by about 0.3 e at most, in perchlorates, where our DFT code's match a calculation with all the electrons."}, "notes": ["Sites are numbered by element in the order of the structure's list, and are given only where an element's atoms differ by 0.05 e or more.", "A Bader charge is not an oxidation state: in a salt it's usually smaller, and in an alloy it also counts how the atoms share the space.", "Our own script averages the atoms' charges, and gives any maximum of the density on a bond between two like atoms of a non-metal or metalloid to those atoms.", "Electrons between the atoms, as in an electride, count as an atom's unless the density has a maximum there."], "caution": "The crystal's structure or ground state is in some doubt; see the notes after the results.", "structure": {"origin_choice": 2, "cell": {"a": 2.849, "c": 12.027}, "sites": [["Ag", "2c", 0.25, 0.25, 0.0914], ["Al", "2c", 0.25, 0.25, 0.4166], ["Al", "2c", 0.25, 0.25, 0.7478]], "relaxed_in": "r²SCAN", "starting_structure": "a calculated one from the Alexandria database"}, "values": {"mean_charges_e": {"Ag": -0.43, "Al": 0.22}, "charges_of_unlike_sites_e": {"Al1": 0.09, "Al2": 0.34}, "mean_basin_volumes_Å3": {"Ag": 18.7, "Al": 15.1}}, "ground_state": {"method": "r²SCAN", "program": "our DFT code", "energy_above_hull_meV_per_atom": 10, "magnetic_order": "none"}, "notes_on_the_results": {"notes": ["The remaining notes are on the crystal's structure and ground state.", "Another structure of this formula, one from Alexandria in space group P-3m1, lies 7 meV per atom below the crystal."]}, "run_times": {"this_property": ["Our DFT code, r²SCAN single point with Bader charges (6 atoms, 864 k-points): 15 s on 4 vCPUs (Intel Xeon)."]}}